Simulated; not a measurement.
{"formula": "Ag3Ga5", "space_group": "Pmm2", "property": "relaxed structure and formation energy", "method": {"name": "r²SCAN", "program": "dft", "known_error": "On alloys and other crystals with few anions or none in our tests, it missed measured formation enthalpies by 0.05 eV per atom and volumes by 1.5% on average. Its competing phases and elements may have used any of our builds. Put on one zero, their energies agreed within 0.13 meV per atom in nine of ten, but about one magnetic run in fifty ended in another state."}, "notes": ["The hull is built from a list of measured and predicted phases of these elements, in the same method. Most of those were relaxed by a learned potential and then loosely by DFT, which in a few left the potential's cell as it was.", "In our tests the cohesive energies of 22 transition metals missed by 0.4 eV per atom on average, and a compound carries its elements' errors in proportion.", "The states at the Fermi level are averaged over about 0.1 eV.", "A label such as Ag1 counts that element's sites, in the structure's order.", "The formation energy is relative to fcc Ag and α-Ga.", "Our list of phases has no other structure of this formula, so none was compared."], "structure": {"cell": {"a": 2.912, "b": 5.754, "c": 8.262}, "sites": [["Ag", "1a", 0, 0, 0], ["Ag", "2h", 0.5, 0.2482, 0.2558], ["Ga", "1a", 0, 0, 0.5064], ["Ga", "1b", 0, 0.5, 0.0161], ["Ga", "1b", 0, 0.5, 0.5018], ["Ga", "2h", 0.5, 0.255, 0.7589]], "relaxed_in": "r²SCAN", "before_relaxation": {"source": "a calculated one from the Alexandria database", "space_group": "Pmm2", "cell": {"a": 2.851, "b": 6.227, "c": 8.155}, "sites": [["Ag", "1a", 0, 0, 0], ["Ag", "2h", 0.5, 0.2449, 0.2587], ["Ga", "1a", 0, 0, 0.5079], ["Ga", "1b", 0, 0.5, 0.0191], ["Ga", "1b", 0, 0.5, 0.5062], ["Ga", "2h", 0.5, 0.2506, 0.7596]]}}, "values": {"formation_energy_eV_per_atom": 0.09, "energy_above_hull_meV_per_atom": 97, "cohesive_energy_eV_per_atom": 2.76, "band_gap_eV": 0.0, "states_at_fermi_level_per_eV_per_atom": 0.31, "unenhanced_sommerfeld_coefficient_mJ_per_K2_per_mol_of_atoms": 0.74, "density_g_per_cm3": 8.06, "volume_Å3_per_atom": 17.3, "magnetic_order": "none", "dimensions_of_bonding": 3, "is_polar": true, "nearest_neighbours_Å": {"Ga–Ga": 2.82, "Ag–Ga": 2.85}, "neighbours": {"Ag1": "6 Ga (4 at 2.87 and 2 at 2.88 Å) and 6 Ag (2 at 2.91 and 4 at 2.94 Å) [cuboctahedron]", "Ag2": "6 Ga (2 at 2.85, 2 at 2.89 and 2 at 2.91 Å) and 6 Ag at 2.86 to 2.94 Å [cuboctahedron]", "Ga1": "8 Ga (2 at 2.88, 2 at 2.91 and 4 at 2.94 Å) and 4 Ag at 2.91 Å [cuboctahedron]", "Ga2": "6 Ag (4 at 2.85 and 2 at 2.88 Å) and 6 Ga (2 at 2.91 and 4 at 2.94 Å) [cuboctahedron]", "Ga3": "8 Ga (2 at 2.88, 2 at 2.91 and 4 at 2.94 Å) and 4 Ag at 2.89 Å [cuboctahedron]", "Ga4": "10 Ga at 2.82 to 2.94 Å and 2 Ag at 2.87 Å [cuboctahedron]"}, "lowest_mixture_of_other_formulas": [{"formula": "Ag3Ga", "space_group": "R3", "share_of_atoms": 0.5, "formation_energy_eV_per_atom": -0.014, "structure_is_by_analogy": true}, {"formula": "Ga", "share_of_atoms": 0.5}], "energy_above_that_mixture_meV_per_atom": 97}, "notes_on_the_results": {"notes": ["DFT reaches this structure both by itself and after a learned potential has taken the relaxation's first steps. No distortion of lower symmetry was looked for, except any that an order of spins or orbitals brings, so the crystal may be unstable against one.", "The relaxed crystal is itself among the listed phases, one from Alexandria.", "No lower state came from starting with parallel spins."]}, "run_times": {"relaxation_and_ground_state": ["The learned potential PET-MAD, first guess at the structure, which DFT may not use (8 atoms): 9 s on 4 vCPUs (AMD EPYC).", "r²SCAN single point, 5 runs (8 atoms): from 12 s (240 k-points, light settings) to 25 s (240 k-points, spin-polarised, light settings) on 4 vCPUs (AMD EPYC), summing to 95 s.", "r²SCAN relaxation, 4 runs (8 atoms): from 16 s (270 k-points, 10 steps) to 46 s (672 k-points, 13 steps) on 16 vCPUs (AMD EPYC), summing to 95 s.", "r²SCAN relaxation (8 atoms, 120 k-points, 5 steps): 16 s on 4 vCPUs (AMD EPYC).", "r²SCAN single point with band energies (8 atoms, 336 k-points, bands at 294 k-points): 20 s on 16 vCPUs (AMD EPYC).", "Together these used 39 vCPU-minutes."]}}